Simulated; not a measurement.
{"formula": "CuAgZn2", "space_group": "I-4m2", "property": "Bader charges", "method": {"name": "r²SCAN, with Bader's analysis of the density", "program": "our DFT code", "known_error": "In our tests on over 100 crystals, our DFT code's and VASP's mean charges of an element differed by 0.01 e in the median, and by about 0.3 e at most, in perchlorates, where our DFT code's match a calculation with all the electrons."}, "notes": ["A Bader charge is not an oxidation state: in a salt it's usually smaller, and in an alloy it also counts how the atoms share the space.", "Our own script averages the atoms' charges, and gives any maximum of the density on a bond between two like atoms of a non-metal or metalloid to those atoms.", "Electrons between the atoms, as in an electride, count as an atom's unless the density has a maximum there."], "caution": "The crystal's structure or ground state is in some doubt; see the notes after the results.", "values": {"mean_charges_e": {"Cu": -0.09, "Ag": -0.35, "Zn": 0.22}, "mean_basin_volumes_Å3": {"Cu": 13.3, "Ag": 17.0, "Zn": 12.9}}, "structure": {"cell": {"a": 3.735, "c": 8.058}, "sites": [["Cu", "2a", 0, 0, 0], ["Ag", "2c", 0, 0.5, 0.25], ["Zn", "2b", 0, 0, 0.5], ["Zn", "2d", 0, 0.5, 0.75]], "relaxed_in": "r²SCAN", "starting_structure": "a calculated one from the Alexandria database"}, "ground_state": {"method": "r²SCAN", "program": "our DFT code", "energy_above_hull_meV_per_atom": 64, "magnetic_order": "none"}, "notes_on_the_results": {"notes": ["The remaining notes are on the crystal's structure and ground state.", "Another structure of this formula, one from Alexandria in space group P4/mmm, lies 39 meV per atom below the crystal."]}, "run_times": {"this_property": ["Our DFT code, r²SCAN single point with Bader charges (4 atoms, 3,888 k-points): 18 s on 4 vCPUs (AMD EPYC)."]}}